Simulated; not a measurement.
{"film": "amorphous In–Ga oxide (In:Ga = 1:2)", "defect": "an added H₂ molecule", "series": "H₂ molecules in amorphous In–Ga oxide (In:Ga = 1:2), from site to site", "method": "Plane-wave PAW DFT in our DFT code, at the one k-point (¼, ¼, ¼) and at the film's own fixed lattice. r²SCAN found the structures, with the middle of a smooth cutoff at 330 eV in the searches and then at 540 eV. HSE06, DD-PBE0 and HISS are single points at those structures, at 510 eV. DD-PBE0 has 1/ε∞ = 0.284 of exact exchange, by the film's calculated ε∞, and HISS is a double range-separated hybrid. An even number of electrons was relaxed without spin, and then tested for a lower magnetic state in r²SCAN, but in the hybrids only at saddles with a narrow gap. \"HSE06, relaxed\" is no single point, but has each structure converged again in HSE06. At each charge DFT relaxed starting structures about the site, and for a full shell that stayed there a learned potential proposed more. The lowest form at the site was taken, which needn't be the lowest in the cell. Where hops were searched, it then settled, step by step, into any lower minimum that it reaches with its electrons kept, either over less than 0.2 eV or, if that minimum is no hop away, by a way no higher than its lowest hop. Values are for the settled form unless they say otherwise. Only intact H₂ was searched, and a split pair may lie lower. Its turning is treated as a harmonic vibration, which is crude in a wide void. A formation energy has the Fermi level at the conduction edge, counts O from ½O₂ and H from ½H₂ at rest, and has Kumagai and Oba's correction for a charge's images. A level (q/q′) is the Fermi level at which those charges tie. Levels are counted from the same method's conduction edge in the perfect cell, with its atoms at rest, so a negative one is in the gap and a positive one in the band. That edge is at Γ, from a 2×2×2 mesh. Electrons that spread over more than a quarter of the atoms are the band's, and give no value. Atoms' shares and charges, lengths and harmonic wavenumbers are r²SCAN's. A free energy adds the ideal gas and three modes for each atom that comes or goes, and no other change in the film's vibrations or edges. To see whether the glass itself had relaxed, each full shell's form was undone, with any missing O put back in the best of up to 25 holes. A form one hop away wasn't, and may include such a gain. It's the end of one of the lowest few hops, and others may end lower. In, Ga and Zn count as bonded to O within 2.65, 2.35 and 2.5 Å, and to H within 2.45, 2.2 and 2.25. A bond to O is broken or made if it passes that by 0.15 Å on both sides. Coordinates are in Å from the O, the vacant site, the H or the middle of two H.", "film's_making": "The film is modelled by 8 cubic, periodic and stoichiometric cells of 180 atoms, with no surface and no hydrogen of their own. A learned potential cooled each from a melt, at 10 K/ps from 1,900 to 700 K, at no pressure. r²SCAN relaxed the cells to zero pressure, though a cube keeps a shear stress of about 1 GPa, and aged them: it put a vacancy (neutral, and +2) or a proton at each O, or a hydride beside each metal atom, relaxed, undid that and relaxed again, and kept any form that was over 0.04 eV lower with no O–O or metal–metal bond. A wider search can still find lower ones. A sputtered or ALD film isn't made so, and its structure may differ.", "known_errors": "At 34 sites r²SCAN's search was repeated with twice the effort and another seed. Of their 60 forms, 49 kept their energy within 0.05 eV. Seven came out lower, by up to 0.4 eV (about 30% of r²SCAN's gap), and four higher, by up to 0.75. Forms in five compositions were relaxed again in cells eight times as large, in r²SCAN at the lower cutoff and with no new search. Some bare vacancies then gave their electrons to the band, and fell by 0.4 to 1.5 eV (30% of r²SCAN's gap or more), so the small cell can hold forms that a film wouldn't. They were all three neutral ones whose filled level lay within 0.3 eV of the conduction edge, three of 13 from there to 0.7, and seven of nine at +1 within 0.6, but none of 13 deeper forms. With electrons kept at the defect, 39 levels moved by 0.05 eV (root mean square; 4% of that gap), and 81 formation energies by 0.06, but 20 others, in which more than five atoms move over 0.5 Å, by 0.18 (15%). At the same structures, 16 r²SCAN levels differed in VASP by 0.04 eV, and 40 formation energies by 0.07 (root mean squares; 3 and 5% of the gap). From each method's conduction edge, 29 levels lay on average 0.57 eV higher in r²SCAN than in the RPA with G₀W₀'s edge, and 0.40 higher in HSE06 (19 and 14% of G₀W₀'s gap). DD-PBE0's and HISS's differed from the RPA's by 2 and 5% of it (root mean squares), though their gaps are 17% wider.", "lab_check": "We found no measured energy of H₂ in such a film, so that is unchecked. In crystalline ZnO, r²SCAN's harmonic H–H stretch was 1.4% under the one that measured lines imply.", "cell": {"atoms": "In24 Ga48 O108", "side_Å": 13.02, "film's_density_g/cm³": 5.82}, "site": "cell 1, site 105, an O that was chosen beside its cell's widest void, but its defect then led to a lower form of the cell, in which it needn't be a typical one", "cell's_gap_eV": {"r²SCAN": 1.7, "HSE06": 2.75, "DD-PBE0": 3.78, "HISS": 3.7, "HSE06, relaxed": 2.85}, "charges": [{"charge": "0", "starting_structures": "33", "hydrogen_is": "H₂", "hydrogen": [{"nearest_O_Å": 2.629, "other_H_Å": 0.75, "Bader_charge_e": -0.04}, {"nearest_O_Å": 2.316, "other_H_Å": 0.75, "Bader_charge_e": 0.04}], "from_the_chosen_site_Å": 2.67, "film's_change": {"furthest_move": "O by 0.05 Å"}, "atoms_within_3.5_Å_xyz": "H -0.35 -0.12 0.08; H 0.35 0.12 -0.08; Ga 0.59 -1.86 1.24; O 2.48 0.40 -0.92; O -1.10 2.07 -1.37; O -0.75 -2.75 0.14; O 2.13 -0.75 1.74; O -2.50 0.60 1.40; O 1.73 -2.35 -0.25; O -0.69 -1.37 2.51; O -2.59 -0.38 -1.45; In -1.75 2.41 0.68; O 0.27 2.83 1.13; Ga -1.40 0.62 -2.68; Ga -3.23 -0.62 0.23; Ga 3.19 -1.12 0.09; O 0.42 0.33 -3.35; Ga 2.13 0.10 -2.68", "H's_wavenumbers_cm⁻¹": [4276, 671, 509, 394, 348, 185], "formation_energy_eV": {"r²SCAN": 0.05, "HSE06": 0.16, "DD-PBE0": 0.15, "HISS": 0.1, "HSE06, relaxed": 0.16}, "a_lower_form_one_hop_away": {"hop": "from H₂ to one H on metal and a hydroxyl", "barrier_in_r²SCAN_eV": 0.42, "formation_energy_eV": {"r²SCAN": -0.08, "HSE06": 0.01, "DD-PBE0": -0.01, "HISS": -0.04, "HSE06, relaxed": 0.0}}, "to_add_for_a_free_energy_eV": {"for its H, against 0.05 bar of H₂": {"100 °C": 0.59, "250 °C": 0.79, "400 °C": 0.99}}}], "notes": ["Adding this defect and undoing it lowered the cell by 0.05 eV in r²SCAN, so the search began again from the lower cell, in which the chosen O may have moved, and all values are counted from that."], "note_on_the_runs": "A run of rough relaxations has up to four, with the time of all and the steps of the longest.", "run_times": ["rough r²SCAN relaxations of a search, in our DFT code, 22 runs (180 to 182 atoms): 78 to 1,790 s each on 4 vCPUs (AMD EPYC, Intel Xeon).", "relaxations with a learned potential, and not DFT, 2 runs (182 atoms): 4 to 7 s each on one shared H100.", "r²SCAN relaxation and single point, in our DFT code (180 atoms): 735 s on 8 vCPUs (Intel Xeon).", "r²SCAN relaxation and single point, in our DFT code (182 atoms): 14 s on one H100.", "single points in HSE06, DD-PBE0, HISS, with the search for lower states, in our DFT code, 2 runs (180 to 182 atoms): 44 to 62 s each on one H100.", "HSE06 relaxation and single point, in our DFT code, 2 runs (180 to 182 atoms): 22 to 25 s each on one H100.", "r²SCAN force constants by finite differences, in our DFT code (182 atoms): 803 s on 8 vCPUs (AMD EPYC 9755).", "the molecule H₂ in each method, in our DFT code (2 atoms): 43 s on one H200.", "rough r²SCAN relaxations of a search, in our DFT code (180 atoms): 9 s on one H200.", "single points in r²SCAN, HSE06, DD-PBE0, HISS, with the search for lower states, in our DFT code (180 atoms): 134 s on one H100.", "single points in HSE06, with the search for lower states, in our DFT code (180 atoms): 39 s on one H100.", "r²SCAN relaxation and single point, in our DFT code (180 atoms): 16 s on one H200."]}